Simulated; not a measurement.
{"formula": "CaCo2B2", "space_group": "I4/mmm", "property": "plasma frequency and Fermi velocity", "method": {"name": "r²SCAN", "program": "The DFT code and BoltzTraP2 26.3.1", "known_error": "In our tests on 28 metals, its plasma frequencies missed the measured ones by 13% in the median and were mostly too high, most of all in the magnets Fe and FeSn, at 1.7 and 2.6 times the measured."}, "notes": ["BoltzTraP2 interpolated the bands from 5397 irreducible k-points. The sums over the Fermi surface are at 300 K, without spin–orbit coupling. The plasma frequency is Drude's, unscreened. All electrons are taken to have one mean free path λ, which isn't calculated. Correlations that make electrons heavier are left out."], "structure": {"cell": {"a": 3.561, "c": 9.757}, "sites": [["Ca", "2a", 0, 0, 0], ["Co", "4d", 0, 0.5, 0.25], ["B", "4e", 0, 0, 0.3308]], "relaxed_in": "r²SCAN", "starting_structure": "a calculated one from the Open Quantum Materials Database"}, "values": {"plasma_frequency_eV": 2.03, "rms_fermi_velocity_1e5_m_per_s": 3.73, "resistivity_times_mean_free_path_1e-16_ohm_m2": 46.6, "lowest_plasma_frequency_eV": 1.63, "highest_plasma_frequency_eV": 2.2, "resistivity_times_mean_free_path_along_best_axis_1e-16_ohm_m2": 40.6, "resistivity_times_mean_free_path_along_worst_axis_1e-16_ohm_m2": 66.0}, "ground_state": {"method": "r²SCAN", "program": "dft", "energy_above_hull_meV_per_atom": 0, "magnetic_order": "none"}, "notes_on_the_results": {"notes": ["The plasma frequency is 2.20 eV in the ab plane and 1.63 along c, with a root mean square of 2.03. On their own k-mesh, these sums have 0.14 states per eV and atom at the Fermi level.", "The resistivity times λ is 40.6 × 10⁻¹⁶ Ω m² in the ab plane and 66.0 along c, with a harmonic mean of 46.6."]}, "run_times": {"this_property": ["r²SCAN single point with band energies, 6 runs (5 atoms, 800 k-points): from 11 s (bands at 117 k-points) to 16 s (bands at 320 k-points) on 4 vCPUs (AMD EPYC), summing to 86 s.", "r²SCAN single point with band energies, 5 runs (5 atoms, 800 k-points): from 7 s to 13 s (both of those: bands at 1,799 k-points) on 16 vCPUs (AMD EPYC), summing to 47 s.", "BoltzTraP2, band interpolation and Boltzmann transport, 4 runs (5 atoms, 4 bands): from 4 s (117 irreducible k-points) to 22 s (1,939 irreducible k-points) on 4 vCPUs (Intel Xeon), summing to 37 s.", "BoltzTraP2, band interpolation and Boltzmann transport (5 atoms, 4 bands, 5,397 irreducible k-points): 3.6 min on 32 vCPUs (AMD EPYC).", "Together these used 2.2 vCPU-hours."]}}